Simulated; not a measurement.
{"formula": "La2Zr2O7", "space_group": "C2/m", "property": "Seebeck coefficient against doping and temperature", "of": {"carriers": "electrons"}, "method": {"name": "Boltzmann equation at a constant relaxation time, on HSE06's bands with spin–orbit coupling, as our own script fitted them to its levels and r²SCAN's", "program": "The DFT code and BoltzTraP2 26.3.1", "known_error": "In our only tests with gaps over 1 eV in r²SCAN, on three oxides and TiCoSb, whose gaps reach 2.2 eV, it fell short of all 14 measured coefficients, typically by a third."}, "notes": ["BoltzTraP2 interpolated the bands from 292 k-points that symmetry leaves distinct, and misses further points near the edges by about 1 meV.", "Each mass is that of one parabolic band with as many electrons and the same conductivity or Seebeck coefficient.", "The values without an axis are for grains of all orientations side by side. In so low a symmetry the axes are the conductivity's principal ones, which are found anew at each doping and temperature.", "While one sign of carrier conducts, the coefficient depends on how the relaxation time changes with energy, and not on its length. The second set of values has scattering in proportion to the density of states, which in doped crystals missed measurements by more, nearly always falling short, and sometimes had the wrong sign.", "The highest power factor is sought among the dopings of 10¹⁷ to 10²¹ per cm³ that give the coefficient the carriers' own sign, and leave the Fermi level within 0.5 eV of the gap.", "Doping only moves the Fermi level in the static crystal's bands, which is crude at 10²¹ per cm³. Phonon drag and polarons are left out, and whether the crystal can be so doped or so heated isn't calculated.", "The remaining notes are on the crystal's structure and ground state.", "The gap in r²SCAN is typically 20 to 30% too narrow, by our tests."], "caution": "Some of these results are doubtful; see the notes after them.", "values": {"net_doping_per_cm3": [1e+18, 1e+19, 1e+20, 1e+21], "seebeck_coefficient_microvolt_per_K": {"300 K": [-408, -217, -70, null], "600 K": [-498, -302, -127, null], "900 K": [-551, -354, -170, null]}, "seebeck_coefficient_with_scattering_by_density_of_states_microvolt_per_K": {"300 K": [-358, -173, -44, null], "600 K": [-448, -254, -88, null], "900 K": [-499, -303, -123, null]}, "seebeck_coefficient_by_axis_microvolt_per_K": {"best conducting": {"300 K": [-408, -217, -71, null], "600 K": [-499, -304, -129, null], "900 K": [-554, -357, -172, null]}, "second": {"300 K": [-408, -217, -70, null], "600 K": [-498, -302, -128, null], "900 K": [-552, -355, -171, null]}, "third": {"300 K": [-407, -216, -69, null], "600 K": [-496, -300, -124, null], "900 K": [-547, -350, -164, null]}}, "conductivity_over_relaxation_time_1e18_per_ohm_m_s": {"300 K": [0.054, 0.54, 5.1, null], "600 K": [0.052, 0.52, 5.0, null], "900 K": [0.05, 0.5, 4.8, null]}, "conductivity_over_relaxation_time_by_axis_1e18_per_ohm_m_s": {"best conducting": {"300 K": [0.057, 0.56, 5.5, null], "600 K": [0.055, 0.55, 5.3, null], "900 K": [0.053, 0.53, 5.2, null]}, "second": {"300 K": [0.056, 0.55, 5.3, null], "600 K": [0.054, 0.54, 5.2, null], "900 K": [0.052, 0.52, 5.0, null]}, "third": {"300 K": [0.05, 0.49, 4.7, null], "600 K": [0.048, 0.47, 4.5, null], "900 K": [0.045, 0.45, 4.3, null]}}, "fermi_level_above_the_conduction_band_bottom_eV": {"300 K": [-0.06, 0.01, 0.15, null], "600 K": [-0.17, -0.04, 0.13, null], "900 K": [-0.31, -0.12, 0.1, null]}, "conductivity_mass_in_electron_masses": {"300 K": [0.52, 0.53, 0.55, null], "600 K": [0.54, 0.54, 0.56, null], "900 K": [0.56, 0.56, 0.58, null]}, "seebeck_mass_in_electron_masses": {"300 K": [0.51, 0.51, 0.52, null], "600 K": [0.52, 0.52, 0.52, null], "900 K": [0.52, 0.52, 0.53, null]}, "highest_power_factor_over_relaxation_time_1e10_W_per_m_K2_s": {"300 K": 3.0, "600 K": 8.1, "900 K": 14}, "doping_at_that_power_factor_per_cm3": {"300 K": 3e+19, "600 K": 9e+19, "900 K": 2e+20}, "seebeck_coefficient_at_that_power_factor_microvolt_per_K": {"300 K": -131, "600 K": -134, "900 K": -140}, "gap_of_these_bands_eV": 5.63}, "structure": {"cell": {"a": 7.189, "b": 10.04, "c": 5.651, "beta": 100.51}, "sites": [["La", "4g", 0, 0.3072, 0], ["Zr", "4i", 0.2531, 0, 0.4023], ["O", "2c", 0, 0, 0.5], ["O", "4i", 0.4412, 0, 0.7195], ["O", "8j", 0.2327, 0.1642, 0.2057]], "relaxed_in": "r²SCAN", "starting_structure": "a calculated one from the Alexandria database"}, "ground_state": {"method": "r²SCAN", "program": "dft", "energy_above_hull_meV_per_atom": 156, "magnetic_order": "none"}, "notes_on_the_results": {"notes": ["The bands are r²SCAN's, corrected by a fit to HSE06's own levels at 42 k-points. Near the edges the fit misses a point that is left out of it by about 3 meV, on average.", "The bands have a gap of 5.63 eV, against a gap of 4.59 eV in r²SCAN with spin–orbit coupling. HSE06 places f bands only roughly, so these results would be unreliable if the narrow f bands of La lay near a band edge, which this calculation doesn't tell.", "Within 0.3 eV of their bottom, the conduction bands have minima at Γ (one valley).", "A null Seebeck coefficient at one doping is where the Fermi level would lie over 0.5 eV beyond the gap, which wasn't calculated.", "The remaining notes are on the crystal's structure and ground state.", "The crystal lies 156 meV per atom above another structure of this formula, a measured one (COD 2002248) in space group Fd-3m."]}, "run_times": {"this_property": ["r²SCAN+SOC single point with band energies, 7 runs (11 atoms, 48 k-points): from 10 s (bands at 26 k-points) to 23 s (bands at 110 k-points) on 16 vCPUs (AMD EPYC), summing to 1.7 min.", "Gaussian-process model of a hybrid's correction to the bands, 3 runs: 2 s each on 4 vCPUs (AMD EPYC), summing to 6 s.", "HSE06+SOC single point with band energies, 2 runs (11 atoms, 3×3×3 k-mesh, light settings): 43 s (bands at 18 k-points) and 66 s (bands at 14 k-points) on 16 vCPUs (AMD EPYC).", "BoltzTraP2, band interpolation and Boltzmann transport (11 atoms, 13 bands, 292 irreducible k-points): 9 s on 4 vCPUs (AMD EPYC).", "BoltzTraP2, band interpolation and search for valleys (11 atoms, 13 bands, 292 irreducible k-points): 4 s on 4 vCPUs (AMD EPYC).", "Together these used 58 vCPU-minutes."]}}